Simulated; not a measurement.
{"formula": "BiAl2Se4", "space_group": "P4/nnc", "property": "point defect", "of": {"defect": "interstitial H"}, "method": {"name": "r²SCAN+rVV10 supercell at one k-point, searched from several starting structures in PBEsol, corrected for its size, and set against HSE06's band edges", "program": "VASP 6.6.1, with our DFT code for the band edges and the permittivity, and pydefect 0.10.1 for the correction", "known_error": "Hydrogen's levels were 0.07 eV from measured ones on average in eight semiconductors, though in wide gaps it came out deep where a shallow state is also seen; formation energies were 0.5 eV off for Schottky and Frenkel pairs, nearly all in halides, and a like calculation of neutral oxygen vacancies was 0.8 eV off."}, "notes": ["Charges from +1 to −1 were calculated, in a supercell of 56 atoms whose images lie 11.0 Å apart. There, at one mean-value k-point, away from Γ, VASP relaxed eleven defect structures with PBEsol, and then, with r²SCAN+rVV10, the best at each charge that the defect held. A relaxation stops, often at its first step in the second functional, once it is predicted to gain under 4 meV more in the first or 8 meV in the second, and that gain is counted. One that runs out of steps may have up to 50 meV left. The size correction (after Kumagai and Oba) uses a static permittivity of 8.7 to 17.3 by axis.", "H₂ is taken as no richer than at 1000 K and 1 bar, and all else is at 0 K.", "Only its likeliest places were calculated, so a lower one may have been missed. Only the nearest neighbours are listed, so longer bonds may be left out. In such a compound of Bi, HSE06's gap may be too wide as well as too narrow, and the levels' depths err with it. The edges' error also passes into the formation energies of charged states, and of those with a shallow or localised carrier.", "The remaining notes are on the crystal's structure and ground state.", "Without spin–orbit coupling, the gap in r²SCAN+rVV10 of a compound of Pb, Bi or Po can be far wider than the real one, as it is in PbTe and Bi₂Te₃.", "With spin–orbit coupling a gap in r²SCAN+rVV10 is usually too narrow, so it needn't be nearer the real one than the gap without."], "caution": "The crystal's structure or ground state is in some doubt; see the notes after the results.", "values": {"host_band_gap_eV": 3.02, "stable_charges": [1, -1], "transition_levels": [{"charges": "+1/-1", "above_valence_band_eV": 1.93, "below_conduction_band_eV": 1.09}], "formation_energy_with_fermi_level_at_valence_band_top_eV": {"+1": 0.23, "0": 2.33, "-1": 4.1}, "formation_energy_with_fermi_level_in_mid_gap_eV": 1.74, "growth_for_these_energies": {"favours_the_defect": "most", "chemical_potentials_from_elements_at_0_K_eV": {"H": -0.71}, "in_equilibrium_with": ["H₂ gas at 1000 K and 1 bar"]}, "capture_of_a_carrier": {"charge_before": -1, "captures": "hole", "zero_phonon_line_eV": 1.76, "relaxation_energy_eV": 1.14, "mean_phonon_energy_meV": null, "huang_rhys_factor": null, "classical_barrier_to_nonradiative_capture_eV": null, "emission_peak_if_radiative_eV": 0.63, "emission_width_at_300_K_eV": 0.6}}, "structure": {"origin_choice": 2, "cell": {"a": 7.793, "c": 12.445}, "sites": [["Bi", "4e", 0.25, 0.25, 0.1235], ["Al", "4c", 0.25, 0.75, 0.75], ["Al", "4d", 0.25, 0.75, 0], ["Se", "16k", 0.0785, 0.5893, 0.1253]], "relaxed_in": "r²SCAN+rVV10", "starting_structure": "a calculated one from the Materials Project"}, "ground_state": {"method": "r²SCAN+rVV10", "program": "our DFT code", "energy_above_hull_meV_per_atom": 0, "magnetic_order": "none"}, "notes_on_the_results": {"notes": ["Aligned by the mean electrostatic potential, HSE06's valence-band top lies 0.23 eV below r²SCAN+rVV10's, and its conduction-band bottom 0.13 eV above r²SCAN+rVV10's, whose gap is 2.66 eV with the supercell's settings. These values leave out spin–orbit coupling, which narrows the ground state's gap by 0.87 eV. Unless it is said below, a deep level stays put while those edges move, so its depth changes by that edge's shift.", "The level (+1/−1) takes more than one electron at once (negative U), and there the charge 0 lies 0.17 eV higher.", "At a charge of +1, it has 1 Se at 1.45 Å. At a charge of −1, it has 2 Al at 1.77 Å.", "At a charge of −1 the defect can capture a hole from the valence-band top, which frees 1.76 eV. The atoms then rearrange, by 9.8 amu^½ Å in mass-weighted distance, and give 1.14 eV to phonons, so the emission peaks at 0.63 eV. Of that relaxation, 0.12 eV is the correction for the cell's size, mostly for the ions' polarisation beyond it. The motion and its forces are only those within the cell. An atom moves by 1.5 Å or more, so that distance is too long if a like site lies nearer. By the forces that set off that motion, the phonons' mean energy is 27 meV, and so the Huang–Rhys factor is 42. That makes the band 0.41 eV wide at half its height in the cold, and 0.60 eV at 300 K. The two states' parabolas cross 0.09 eV up, which is the classical barrier to capture without light. Any error in HSE06's gap passes into these energies. This capture is at the level (0/−1), 1.76 eV above the valence-band top and 1.26 eV below the conduction-band bottom. That isn't among the levels above, since the state at a charge of 0 misses being stable by 0.17 eV where it comes nearest. In that state, with one unpaired electron and 64% of the atoms' spin on one Bi, it has 1 Se at 1.51 Å. One pair of parabolas doesn't describe so long a move, so the phonons' energy, the Huang–Rhys factor and the barrier can't be trusted. The hole is taken from its band's edge, though by this method it first traps itself in this crystal, by perhaps 0.26 eV, which would lower the zero-phonon line by as much. In our tests in GaN, this method's emission peaks were 0.15 to 0.9 eV too low.", "The remaining notes are on the crystal's structure and ground state.", "The ground state's band edges weren't searched for again with spin–orbit coupling, so its gap with that may be too wide."]}, "run_times": {"this_property": ["Our DFT code, r²SCAN single point (28 atoms, 18 k-points): 23 s on 4 vCPUs (AMD EPYC).", "Our DFT code, r²SCAN single point (28 atoms, 75 k-points): 14 s on 16 vCPUs (AMD EPYC).", "Our DFT code, r²SCAN single point with band energies, 6 runs (28 atoms, 18 k-points): from 11 s (bands at 8 k-points) to 19 s (bands at 30 k-points) on 16 vCPUs (AMD EPYC), summing to 1.7 min.", "Our DFT code, r²SCAN single point with band energies (28 atoms, 32 k-points, bands at 4 k-points): 33 s on 4 vCPUs (AMD EPYC).", "Our DFT code, HSE06 single point with band energies (28 atoms, 18 k-points, bands at 5 k-points): 3.6 min on 32 vCPUs (AMD EPYC).", "Our DFT code, r²SCAN DFPT Γ-point phonons, permittivity and Born charges with their ground state (28 atoms, 36 k-points, further k-points of its own for the field's response): 2.7 min on 16 vCPUs (AMD EPYC).", "pydefect, finite-size charge corrections, 12 runs: 2 to 3 s each on 4 vCPUs (AMD EPYC), summing to 33 s.", "Its runs, timed or not, include those on the perfect crystal, and any on an element, but not those behind its hull of competing phases."]}}